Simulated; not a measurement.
{"subject": "GaN with Cl on 1.39% of the N sites (6.1×10²⁰ cm⁻³)", "series": ["Dopants on 1.39% of the N sites of GaN (6.1×10²⁰ cm⁻³)", "Cl on N in GaN"], "host": {"name": "GaN", "space_group": "P6_3mc", "conventional_vectors_ang": {"a": [1.592, 2.757, 0.0], "b": [1.592, -2.757, 0.0], "c": [0.0, 0.0, -5.184]}, "about": "Its lattice was relaxed beforehand in our DFT code, with r²SCAN.", "conduction_edge_at": "Γ", "valence_edge_at": "Γ"}, "cell": {"about": "One neutral dopant in a periodic cell with the undoped lattice, so the dopants form an ordered array, all of them substitutional, with no pairs, clusters or compensating defects. It doesn't show whether so much can be dissolved, or how much of it would be active in a real sample. In particular, one neutral dopant can't form a negative DX centre by taking another's electron.", "formula": "Ga72N71Cl", "nearest_dopants_apart_ang": 11.0, "vectors_ang": [[0.0, 11.029, 0.0], [-9.552, 5.515, 0.0], [0.0, 0.0, 15.553]]}, "structure": {"method": "r²SCAN in VASP 6.6.1 (our patched build), on a k-mesh of 3×3×3, through Γ, with our own optimiser. PBEsol first relaxed 6 starts with no symmetry in a cell of 72 atoms: the dopant on its site, with its neighbours moved out or in, with a bond broken in either of two ways, and shaken. r²SCAN then relaxed the lowest few there, each with the symmetry that it nearly had, and the best once more with no symmetry and a bond stretched. That search was repeated in a cell of 32 atoms, where free electrons cost more, and its best form, if new, was tried too. The lowest, and up to five others that might be lower at this concentration, were then relaxed in this cell. A form with less symmetry is taken only if it's lower by about 0.03 eV. In r²SCAN, a dopant whose valence differs from the replaced atom's began with a moment, and unless one is given lost it, or was lower without it. A hybrid's own relaxation, which wasn't run, might trap a carrier that this leaves free.", "known_error": "The search can miss a lower form for a dopant with two or more spare electrons. ", "site": "N site, beside 4 Ga", "point_group": "3m", "keeps_the_site's_symmetry": true, "dopant's_move_ang": 0.04, "bonds_ang": ["Ga 2.374", "Ga 2.374", "Ga 2.374", "Ga 2.413"], "the_replaced_atom's_bonds_ang": ["Ga 1.946", "Ga 1.946", "Ga 1.946", "Ga 1.954"], "atoms_near_the_dopant_ang": ["Cl 0.000 0.000 0.000", "Ga 0.000 2.228 0.820", "Ga -1.929 -1.114 0.820", "Ga 1.929 -1.114 0.820", "Ga 0.000 0.000 -2.413", "N 0.000 1.879 -2.600", "N -1.627 -0.940 -2.600", "N 1.627 -0.940 -2.600", "N -1.618 2.792 0.030", "N 3.227 0.005 0.030", "N 1.618 2.792 0.030", "N -1.609 -2.797 0.030", "N -3.227 0.005 0.030", "N 1.609 -2.797 0.030", "N 0.000 1.860 2.675", "N -1.611 -0.930 2.675", "N 1.611 -0.930 2.675", "Ga 0.000 0.000 3.277", "Ga -1.600 2.769 -1.934", "Ga 3.198 0.001 -1.934", "Ga 1.600 2.769 -1.934", "Ga -1.598 -2.770 -1.934", "Ga -3.198 0.001 -1.934", "Ga 1.598 -2.770 -1.934", "Ga 3.186 1.839 0.700", "Ga 0.000 -3.679 0.700", "Ga -3.186 1.839 0.700"]}, "lattice_strain": {"method": "r²SCAN in VASP 6.6.1 (our patched build): the doped cell's stress, less the undoped cell's and corrected for the plane waves' cutoff and the forces left on its atoms, over the host's stiffness. This is the strain that would free the cell, to first order, averaged over the dopant's orientations. It includes the free carriers' own effect. The bands below are at the undoped lattice, and the gap's further change is the undoped host's under this strain, in r²SCAN.", "known_error": "Against measured lattices, for 17 dopants in Si, Ge, diamond, GaAs, GaSb and two oxides, the median error in the strain over the dopants' density was 0.25 Å³, or 9%, with every sign right, which passed our check. In those oxides, Nb's in SrTiO₃ was 1% too large, and Sn's in In₂O₃ 37% too small. It has no layered host.", "mean_linear_strain_percent": 0.485, "by_axis_percent": {"across c": 0.434, "along c": 0.586}, "linear_strain_over_the_dopants'_density_ang3": 7.94, "gap's_further_change_eV": -0.106}, "bands": {"method": "Each method is a self-consistent run in VASP 6.6.1 (our patched build) on the structure above, with a Gaussian smearing of 0.08 eV and no spin–orbit coupling. Our own script unfolds its orbitals by projecting them on the host's Bloch states. A doped cell's band edge is where most of the weight of the host's edge state has gone, so the dopant's own states may lie in the gap beyond it. Where the dopant splits degenerate states, an edge or valley is the mean of those that fold onto one k-point of the cell. Changes are from the same cell with no dopant, and an edge's own shift is against the mean potential at the cores of the host's atoms beyond the dopant's neighbours. A share on an atom is that of the weight within all the atoms' spheres. Carriers count as free where over half of their orbital (or 35%, if that gives a whole number of them) lies on the host's few states nearest the edge, or nearly all on its nearest dozen, and the edge itself holds some. Two filled orbitals that share one such state evenly count as one. The plane waves reach 430 eV, with the PAW files Cl_GW, Ga_d_GW and N_GW. The undoped host's Fermi surface for that many carriers comes from fine k-meshes of its primitive cell, in the same method, at 0 K, and gives the rigid bands' values. The unfolded band's shift and slope at one pair of k-points then give the values with the dopant, and those with the same carriers in a uniform background in its place. Those points lie away from the array's Bragg planes, on HSE06's surface for the nearest of 0.5, 1, 2 or 3 carriers in the cell. An ordered array also slows an orbital just by mixing in the host's states that it folds nearby, as a random alloy wouldn't. So the slope is divided by that which the same mixture of up to 14 of the nearest would have in the rigid bands. The Fermi level and the edges keep the array's repulsion between those states, except among nearly level ones, whose mean is taken. The optical mass is ne²/ε₀ωp², with ωp unscreened, so a measured plasma edge lies lower by about √ε∞. It has no enhancement by phonons. None of these functionals has the carriers' dynamical screening, which narrows a real doped crystal's gap, and only the hybrid has part of their exchange. The absorption edge is the lowest vertical transition that the carriers don't block, whether or not it's allowed, with no excitons or band tails. The band that holds no carriers is taken to shift as its edge does. The array folds host states near the conduction edge onto each other, and the dopant's self-consistent potential mixes them. The scattering potential is the root-mean-square matrix element between those that first become nearly level, about 0.65 eV from the edge and 0.40 Å⁻¹ apart, times the cell's volume. Where a second band is nearly level at the same wavevector, the mean includes the element with it too, which may be zero by symmetry. In the Born approximation the rate of scattering between them goes as its square. It isn't a mobility, and says nothing of scattering between other states. It's left out where the dopant mixes them strongly with further levels.", "known_error": "The masses missed our check against measured plasma energies: for 10 pairs of host and dopant, HSE06's median error was 32%, and the meta-GGAs' 19 to 34%. In HSE06, Mo in In₂O₃ got no mass, and counts as a miss. P in Ge was within 1%, Sn in In₂O₃ about 10% too light, C in GaAs 45% too heavy, and Nb in SrTiO₃ 65% too light. Two labs' masses for Al in ZnO themselves differ by a factor of 1.8. The rise of the absorption edge, or of the Fermi level over the valence edge, missed our check: for 10 donors in oxides and GaN, HSE06's was always above the measured one, by a median of 0.24 eV, or 82%, and the meta-GGAs' by 0.23 to 0.29 eV. It had the right order in 39 of the 41 pairs of one lab's samples that differ by over 0.05 eV. The gap's narrowing by carriers missed our check: for Si in β-Ga₂O₃ and Zn in GaAs, HSE06 gave only about 12% of that inferred from measurements, and the meta-GGAs about 5%. In our tests on F in ZnO and Al in Si, a cutoff of 620 eV with finer grids moved the meta-GGAs' change of gap, Fermi level and mass by at most 1%. For Al in 54 atoms of Si, a finer k-mesh moved HSE06's by 3%, 1% and under 1%. The array's shape matters. For 147 dopants in two shapes of cell, scaled to one concentration, r²SCAN's change of gap differed by a median of 0.012 eV (28% of it), and for one in ten by over 0.04 eV, or more than its own size. Between two shapes of cell, for 120 donors and acceptors in r²SCAN, the dopant's effect on the Fermi level differed by a median of 0.006 eV (2% of its depth), and for one in ten by over 0.04 eV (9%). Its effect on the mass differed by under 4% of the mass for nine in ten.", "r²SCAN, a meta-GGA": {"k_mesh": "3×3×3, through Γ", "spin": "It was run without spin.", "outcome": "Each dopant gives 2 free electrons to the host's conduction band, or 1.2×10²¹ cm⁻³.", "undoped_gap_eV": 2.326, "gap_change_eV": -0.026, "conduction_edge": {"shift_eV": -0.075, "weight_kept_percent": 98, "on_the_dopant_percent": 0.4}, "valence_edge": {"shift_eV": -0.049, "weight_kept_percent": 98, "on_the_dopant_percent": 0.1, "split_between": [{"shift_eV": -0.387, "weight_percent": 11}, {"shift_eV": -0.006, "weight_percent": 86}]}, "free_electrons": {"with_the_dopant": {"fermi_level_above_the_conduction_edge_eV": 1.334, "fermi_level_above_the_valence_edge_eV": 3.633, "absorption_edge's_rise_eV": 1.493, "optical_mass_in_electron_masses": 0.466, "unscreened_plasma_energy_eV": 1.9}, "undoped_in_a_uniform_background": {"gap_change_eV": -0.023, "fermi_level_above_the_conduction_edge_eV": 1.343, "absorption_edge's_rise_eV": 1.506, "optical_mass_in_electron_masses": 0.462, "unscreened_plasma_energy_eV": 1.91}, "undoped_with_rigid_bands": {"fermi_level_above_the_conduction_edge_eV": 1.338, "absorption_edge's_rise_eV": 1.524, "optical_mass_in_electron_masses": 0.462, "optical_mass_by_axis": {"across c": 0.482, "along c": 0.428}, "unscreened_plasma_energy_eV": 1.91, "states_at_the_fermi_level_per_eV_cm3": 2e+21}, "rigid_bands'_change_with_spin_orbit_coupling": {"fermi_level's_depth_eV": 0.0, "optical_mass_percent": 0}}, "band_at_the_fermi_surface": {"slope_over_the_undoped_band's": 0.99, "with_only_the_seven_nearest_put_down_to_the_array": 0.99, "with_the_array's_own_slowing": 0.94, "weight_kept_percent": 93, "on_the_dopant_percent": 0.4, "on_the_replaced_atom_when_undoped_percent": 0.9}, "scattering_potential_for_electrons_eV_ang3": 140.0}, "TASK, a meta-GGA made for band gaps": {"k_mesh": "3×3×3, through Γ", "spin": "It was run without spin.", "outcome": "Each dopant gives 2 free electrons to the host's conduction band, or 1.2×10²¹ cm⁻³.", "undoped_gap_eV": 2.982, "gap_change_eV": -0.051, "conduction_edge": {"shift_eV": -0.101, "weight_kept_percent": 98, "on_the_dopant_percent": 0.4}, "valence_edge": {"shift_eV": -0.05, "weight_kept_percent": 97, "on_the_dopant_percent": 0.1, "split_between": [{"shift_eV": -0.399, "weight_percent": 11}, {"shift_eV": -0.007, "weight_percent": 86}]}, "free_electrons": {"with_the_dopant": {"fermi_level_above_the_conduction_edge_eV": 1.322, "fermi_level_above_the_valence_edge_eV": 4.253, "absorption_edge's_rise_eV": 1.46, "optical_mass_in_electron_masses": 0.448, "unscreened_plasma_energy_eV": 1.94}, "undoped_in_a_uniform_background": {"gap_change_eV": -0.048, "fermi_level_above_the_conduction_edge_eV": 1.334, "absorption_edge's_rise_eV": 1.475, "optical_mass_in_electron_masses": 0.443, "unscreened_plasma_energy_eV": 1.95}, "undoped_with_rigid_bands": {"fermi_level_above_the_conduction_edge_eV": 1.325, "absorption_edge's_rise_eV": 1.514, "optical_mass_in_electron_masses": 0.444, "optical_mass_by_axis": {"across c": 0.465, "along c": 0.409}, "unscreened_plasma_energy_eV": 1.95, "states_at_the_fermi_level_per_eV_cm3": 2e+21}}, "band_at_the_fermi_surface": {"slope_over_the_undoped_band's": 0.99, "with_only_the_seven_nearest_put_down_to_the_array": 0.98, "with_the_array's_own_slowing": 0.93, "weight_kept_percent": 91, "on_the_dopant_percent": 0.3, "on_the_replaced_atom_when_undoped_percent": 0.9}, "scattering_potential_for_electrons_eV_ang3": 160.0}, "LAK, a meta-GGA made for gaps and bonding": {"k_mesh": "3×3×3, through Γ", "spin": "It was run without spin.", "outcome": "Each dopant gives 2 free electrons to the host's conduction band, or 1.2×10²¹ cm⁻³.", "undoped_gap_eV": 2.699, "gap_change_eV": -0.033, "conduction_edge": {"shift_eV": -0.08, "weight_kept_percent": 98, "on_the_dopant_percent": 0.4}, "valence_edge": {"shift_eV": -0.047, "weight_kept_percent": 97, "on_the_dopant_percent": 0.1, "split_between": [{"shift_eV": -0.385, "weight_percent": 11}, {"shift_eV": -0.002, "weight_percent": 86}]}, "free_electrons": {"with_the_dopant": {"fermi_level_above_the_conduction_edge_eV": 1.298, "fermi_level_above_the_valence_edge_eV": 3.964, "absorption_edge's_rise_eV": 1.449, "optical_mass_in_electron_masses": 0.463, "unscreened_plasma_energy_eV": 1.91}, "undoped_in_a_uniform_background": {"gap_change_eV": -0.021, "fermi_level_above_the_conduction_edge_eV": 1.304, "absorption_edge's_rise_eV": 1.467, "optical_mass_in_electron_masses": 0.459, "unscreened_plasma_energy_eV": 1.91}, "undoped_with_rigid_bands": {"fermi_level_above_the_conduction_edge_eV": 1.299, "absorption_edge's_rise_eV": 1.483, "optical_mass_in_electron_masses": 0.46, "optical_mass_by_axis": {"across c": 0.478, "along c": 0.427}, "unscreened_plasma_energy_eV": 1.91, "states_at_the_fermi_level_per_eV_cm3": 2e+21}}, "band_at_the_fermi_surface": {"slope_over_the_undoped_band's": 0.99, "with_only_the_seven_nearest_put_down_to_the_array": 0.99, "with_the_array's_own_slowing": 0.94, "weight_kept_percent": 93, "on_the_dopant_percent": 0.4, "on_the_replaced_atom_when_undoped_percent": 0.9}, "scattering_potential_for_electrons_eV_ang3": 160.0}, "no_result": {"HSE06": "It wasn't run in this cell."}, "agreement": "The methods agree on the number of free carriers. At the undoped lattice the gap narrows in r²SCAN, TASK and LAK. Against the rigid bands', the optical mass changes by no more than 8% in r²SCAN, TASK and LAK."}, "run_times": ["PBEsol relaxation of a doped cell in VASP, 12 runs (32 to 72 atoms): 73 to 535 s each on 8 vCPUs (AMD EPYC, Intel Xeon).", "r²SCAN relaxation of a doped cell in VASP, 5 runs (32 to 144 atoms): 982 to 8,395 s each on 32 vCPUs (AMD EPYC, Intel Xeon).", "r²SCAN relaxation of a doped cell in VASP, 4 runs (32 atoms): 901 to 2,374 s each on 16 vCPUs (AMD EPYC).", "r²SCAN bands of the doped cell in VASP (144 atoms): 2,419 s on 32 vCPUs (AMD EPYC).", "r²SCAN bands of the undoped cell in VASP (144 atoms): 1,893 s on 32 vCPUs (AMD EPYC).", "r²SCAN bands of the undoped cell with carriers in a uniform background in VASP (144 atoms): 1,715 s on 32 vCPUs (AMD EPYC).", "TASK bands of the doped cell in VASP (144 atoms): 2,773 s on 32 vCPUs (AMD EPYC).", "TASK bands of the undoped cell in VASP (144 atoms): 2,494 s on 32 vCPUs (AMD EPYC).", "TASK bands of the undoped cell with carriers in a uniform background in VASP (144 atoms): 2,198 s on 32 vCPUs (AMD EPYC).", "LAK bands of the doped cell in VASP (144 atoms): 1,950 s on 32 vCPUs (Intel Xeon).", "LAK bands of the undoped cell in VASP (144 atoms): 2,001 s on 32 vCPUs (AMD EPYC).", "LAK bands of the undoped cell with carriers in a uniform background in VASP (144 atoms): 1,922 s on 32 vCPUs (Intel Xeon).", "r²SCAN stress of the doped cell in VASP (144 atoms): 5,934 s on 32 vCPUs (Intel Xeon).", "r²SCAN stress of the undoped cell in VASP (144 atoms): 1,853 s on 32 vCPUs (AMD EPYC)."]}